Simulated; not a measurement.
{"formula": "SrIn2F6", "space_group": "C2/c", "property": "lattice thermal conductivity", "of": {"temperature_K": 300}, "method": {"name": "harmonic phonons by finite displacements in r²SCAN", "program": "Our DFT code for the forces and phonopy 4.13 for the interpolation, with our own scripts for the force constants and sums", "known_error": "In our tests of r²SCAN, 11 of 136 crystals with a measured structure had an imaginary mode, and in 7 crystals whose lowest mode was at 20i to 73i cm⁻¹, VASP's lay within 9 cm⁻¹ of it."}, "notes": ["Wavevectors q are in the reciprocal axes of the conventional cell. After ≡ comes the shortest equivalent one.", "The remaining notes are on the crystal's structure and ground state.", "The gap of a halide in r²SCAN is typically 25 to 35% too narrow, by our tests."], "caution": "Some of these results are doubtful; see the notes after them.", "structure": {"cell": {"a": 9.322, "b": 11.193, "c": 7.443, "beta": 109.47}, "sites": [["Sr", "4e", 0, 0.0627, 0.25], ["In", "8f", 0.1557, 0.4047, 0.3072], ["F", "8f", 0.1081, 0.0881, 0.595], ["F", "8f", 0.1841, 0.2214, 0.2917], ["F", "8f", 0.2118, 0.4879, 0.0733]], "relaxed_in": "r²SCAN", "starting_structure": "a calculated one from the Alexandria database"}, "values": {"conductivity_W_per_m_K": null}, "ground_state": {"method": "r²SCAN", "program": "our DFT code", "energy_above_hull_meV_per_atom": 91, "magnetic_order": "none"}, "notes_on_the_results": {"notes": ["No conductivity was calculated, since the Boltzmann equation needs every phonon to be real.", "There are imaginary modes at 2 of the 6 wavevectors that were calculated. The lowest calculated mode is 17i cm⁻¹ at the zone-boundary point q = (1, 0, 0) ≡ (0, 1, 0). It has 66% of its kinetic energy on In, 18% on F and 16% on Sr, and moves the atoms mostly along c. In moves furthest. So the crystal would probably distort at 0 K, unless zero-point motion prevents it. Heat can make such a structure stable, which harmonic phonons can't show."]}, "run_times": {"this_property": ["Our DFT code, r²SCAN single point (18 atoms, 4×4×4 k-mesh): 20 s on 4 vCPUs (AMD EPYC).", "Our DFT code, r²SCAN single point, 124 runs: from 8 s (18 atoms, 4×4×4 k-mesh) to 54 s (36 atoms, 32 k-points) on 16 vCPUs, summing to 66 min.", "Our DFT code, r²SCAN DFPT permittivity and Born charges with their ground state (18 atoms, 24 k-points, further k-points of its own for the field's response): 48 s on 16 vCPUs (Intel Xeon).", "phonopy, phonon spectrum and thermal properties from given force constants (18 atoms): 4 s on 4 vCPUs (AMD EPYC).", "phonopy, phonon density of states from given force constants (18 atoms): 2 s on 4 vCPUs (AMD EPYC).", "Together these used 18 vCPU-hours."]}}